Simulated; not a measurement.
{"formula": "La4Ni3Ge12", "space_group": "Pmm2", "property": "electric field gradients and quadrupole couplings", "method": {"name": "r²SCAN", "program": "our DFT code", "known_error": "In our tests on 74 crystals, 83 quadrupole couplings of various elements lay typically 10% from the measured ones, and within 25% four times in five, though small ones can be far off."}, "notes": ["The gradients are for atoms at rest. Vzz is the tensor's principal value of largest size. A coupling is the size of eQVzz/h, for the isotope's tabulated quadrupole moment Q (Stone, IAEA, INDC(NDS)-0833, 2021). A site's number counts its element's sites in the structure's order."], "caution": "Some of these results are doubtful; see the notes after them.", "values": {"sites": {"La1": {"Vzz_1e21_V_per_m2": 4.2, "asymmetry": 0.36, "Vzz_axis": "along b", "isotope": "139La", "quadrupole_coupling_size_MHz": 20.9, "highest_NQR_line_MHz": 4.42}, "La2": {"Vzz_1e21_V_per_m2": -3.26, "asymmetry": 0.32, "Vzz_axis": "along a", "isotope": "139La", "quadrupole_coupling_size_MHz": 16.2, "highest_NQR_line_MHz": 3.44}, "La3": {"Vzz_1e21_V_per_m2": -3.02, "asymmetry": 0.18, "Vzz_axis": "along a", "isotope": "139La", "quadrupole_coupling_size_MHz": 15.1, "highest_NQR_line_MHz": 3.22}, "La4": {"Vzz_1e21_V_per_m2": -3.16, "asymmetry": 0.39, "Vzz_axis": "along a", "isotope": "139La", "quadrupole_coupling_size_MHz": 15.8, "highest_NQR_line_MHz": 3.32}, "Ni1": {"Vzz_1e21_V_per_m2": -4.35, "asymmetry": 0.14, "isotope": "61Ni", "quadrupole_coupling_size_MHz": 17.0, "highest_NQR_line_MHz": 8.54}, "Ni2": {"Vzz_1e21_V_per_m2": -4.76, "asymmetry": 0.32, "isotope": "61Ni", "quadrupole_coupling_size_MHz": 18.7, "highest_NQR_line_MHz": 9.48}, "Ni3": {"Vzz_1e21_V_per_m2": -4.53, "asymmetry": 0.11, "isotope": "61Ni", "quadrupole_coupling_size_MHz": 17.7, "highest_NQR_line_MHz": 8.89}, "Ge1": {"Vzz_1e21_V_per_m2": 10.7, "asymmetry": 0.68, "isotope": "73Ge", "quadrupole_coupling_size_MHz": 50.7, "highest_NQR_line_MHz": 8.12}, "Ge2": {"Vzz_1e21_V_per_m2": 11.0, "asymmetry": 0.54, "isotope": "73Ge", "quadrupole_coupling_size_MHz": 52.3, "highest_NQR_line_MHz": 8.5}, "Ge3": {"Vzz_1e21_V_per_m2": -12.3, "asymmetry": 0.65, "isotope": "73Ge", "quadrupole_coupling_size_MHz": 58.5, "highest_NQR_line_MHz": 9.4}, "Ge4": {"Vzz_1e21_V_per_m2": 12.9, "asymmetry": 0.52, "isotope": "73Ge", "quadrupole_coupling_size_MHz": 61.2, "highest_NQR_line_MHz": 9.97}, "Ge5": {"Vzz_1e21_V_per_m2": 8.96, "asymmetry": 0.57, "isotope": "73Ge", "quadrupole_coupling_size_MHz": 42.5, "highest_NQR_line_MHz": 6.89}, "Ge6": {"Vzz_1e21_V_per_m2": 6.24, "asymmetry": 0.91, "isotope": "73Ge", "quadrupole_coupling_size_MHz": 29.6, "highest_NQR_line_MHz": 4.58}, "Ge7": {"Vzz_1e21_V_per_m2": -12.2, "asymmetry": 0.56, "isotope": "73Ge", "quadrupole_coupling_size_MHz": 57.9, "highest_NQR_line_MHz": 9.41}, "Ge8": {"Vzz_1e21_V_per_m2": 10.5, "asymmetry": 0.9, "isotope": "73Ge", "quadrupole_coupling_size_MHz": 49.9, "highest_NQR_line_MHz": 7.73}, "Ge9": {"Vzz_1e21_V_per_m2": 9.18, "asymmetry": 0.48, "isotope": "73Ge", "quadrupole_coupling_size_MHz": 43.5, "highest_NQR_line_MHz": 7.11}, "Ge10": {"Vzz_1e21_V_per_m2": 12.9, "asymmetry": 0.39, "isotope": "73Ge", "quadrupole_coupling_size_MHz": 61.2, "highest_NQR_line_MHz": 10.1}, "Ge11": {"Vzz_1e21_V_per_m2": 13.5, "asymmetry": 0.27, "isotope": "73Ge", "quadrupole_coupling_size_MHz": 64.1, "highest_NQR_line_MHz": 10.6}, "Ge12": {"Vzz_1e21_V_per_m2": -9.51, "asymmetry": 0.76, "isotope": "73Ge", "quadrupole_coupling_size_MHz": 45.1, "highest_NQR_line_MHz": 7.15}}}, "structure": {"cell": {"a": 4.134, "b": 4.21, "c": 22.1}, "sites": [["La", "1a", 0, 0, 0], ["La", "1a", 0, 0, 0.331], ["La", "1c", 0.5, 0, 0.4964], ["La", "1c", 0.5, 0, 0.8308], ["Ni", "1b", 0, 0.5, 0.5559], ["Ni", "1b", 0, 0.5, 0.77], ["Ni", "1d", 0.5, 0.5, 0.2729], ["Ge", "1a", 0, 0, 0.6076], ["Ge", "1a", 0, 0, 0.7188], ["Ge", "1b", 0, 0.5, 0.1077], ["Ge", "1b", 0, 0.5, 0.2198], ["Ge", "1b", 0, 0.5, 0.4481], ["Ge", "1b", 0, 0.5, 0.8785], ["Ge", "1c", 0.5, 0, 0.1087], ["Ge", "1c", 0.5, 0, 0.2202], ["Ge", "1d", 0.5, 0.5, 0.3802], ["Ge", "1d", 0.5, 0.5, 0.6076], ["Ge", "1d", 0.5, 0.5, 0.7189], ["Ge", "1d", 0.5, 0.5, 0.947]], "relaxed_in": "r²SCAN", "starting_structure": "a guess, made by putting other elements into another crystal's structure, and relaxing or resizing it with learned potentials"}, "ground_state": {"method": "r²SCAN", "program": "our DFT code", "energy_above_hull_meV_per_atom": 37, "magnetic_order": "none"}, "notes_on_the_results": {"notes": ["The gradient at Ni1, Ni2 and Ni3 is less sure than the known error says. In our repeats of gradients over 0.3 × 10²¹ V/m² that passed our other checks, our DFT code's and VASP's sizes differed by over a quarter at 17 of 48 sites of Ni and 12 of 44 of Ir, against 4% of all others.", "At Ni1, Ni2, Ni3, Ge1, Ge2, Ge3, Ge4, Ge5, Ge6, Ge7, Ge8, Ge9, Ge10, Ge11 and Ge12, a coarser mesh of k-points may change the gradient by up to a quarter, or by 0.04 × 10²¹ V/m² where it is small.", "Where the asymmetry is near 1, Vzz's sign and axis say little."]}, "run_times": {"this_property": ["Our DFT code, r²SCAN single point with electric field gradients, 2 runs (19 atoms): 57 s (240 k-points) and 2.0 min (484 k-points) on 16 vCPUs (Intel Xeon)."]}}